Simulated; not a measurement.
{"series": "Crystals in P-62m with 3 Mg, 3 Y and 1+2 X in the primitive cell: Hall coefficients", "what_changes": "the element X, and at times its site or the structure's type", "about": "These values are gathered from the members' own records, and the series may have further members that aren't given here. A pair of members is compared in the methods that have both. The methods disagree on it if two put it in opposite orders, each by more than any stated margin, and it's otherwise too close to tell if one is within that margin. Signs are counted likewise. A percentage is null where the mean size is within the margin. Agreement between methods doesn't show that they're right.", "quantities": [{"quantity": "the mean weak-field Hall coefficient at 295 K, for equal mean free paths, in 1e-10 m³/C", "methods_and_checks": ["Plane-wave PAW DFT, on perfect crystals at zero pressure, some of which may really be disordered, or stable only at another pressure or temperature. The main method is r²SCAN. Every method takes the main one's 0 K lattice. The transport is semiclassical, and the scattering isn't calculated: all states are assumed to have equal paths. The mean is a third of the Hall tensor's trace, and is negative for electrons. Our Hall coefficients missed their lab check, which was fixed beforehand for equal paths. In 15 nonmagnetic compounds at room temperature, two of them silicides and none an aluminide, the main method's differed from the measured ones by a median 59%, with one sign wrong, and 5 of 14 elements' signs were wrong too. For equal times the compounds' differed by 57%, with no sign wrong. With the phonons' own scattering they differed by 39%, with no sign wrong, in the 14 that gave a value. Most of the measurements are of films or were read off figures, and three doubtful ones were left out. Other studies of three of our worst misses, which we looked for only afterwards, differ from those used by up to tenfold and lie nearer to ours, so these figures may overstate our errors up to twofold."], "members": [{"member": "YMgAl (P-62m)", "note": "The mean Hall coefficient's sign depends on the scattering: r²SCAN's for equal paths is the opposite of that for equal times, and so may be wrong. In r²SCAN its ρλ differs 2.5-fold between directions, so a polycrystal's Hall coefficient can lie far from this mean.", "r²SCAN": -27.5, "PBEsol": -31.7, "LAK": -16.3, "HSE06": -15.0, "r²SCAN with spin–orbit coupling": -27.9}, {"member": "YMgZn (P-62m)", "note": "In HSE06 the program warned of a possible lower state, with a gap or unpaired spins, though true metals can get that warning too. None was searched for. In r²SCAN its ρλ differs 2.9-fold between directions, so a polycrystal's Hall coefficient can lie far from this mean.", "r²SCAN": 4.29, "PBEsol": 5.81, "LAK": 3.39, "HSE06": 3.69, "r²SCAN with spin–orbit coupling": 4.38}, {"member": "YMgGa (P-62m)", "note": "The mean Hall coefficient's sign depends on the scattering: r²SCAN's for equal paths is the opposite of that for equal times, and so may be wrong. In r²SCAN its bands' parts of the mean Hall coefficient for equal paths nearly cancel, so unequal scattering could change even its sign. In r²SCAN its ρλ differs 3-fold between directions, so a polycrystal's Hall coefficient can lie far from this mean.", "r²SCAN": -19.1, "PBEsol": -40.0, "LAK": -19.9, "HSE06": -10.1, "r²SCAN with spin–orbit coupling": -19.6}, {"member": "YMgPd (P-62m)", "note": "In HSE06 the program warned of a possible lower state, with a gap or unpaired spins, though true metals can get that warning too. None was searched for. The mean Hall coefficient's sign depends on the scattering: r²SCAN's for equal paths is the opposite of that for equal times, and so may be wrong. In r²SCAN its bands' parts of the mean Hall coefficient for equal paths nearly cancel, so unequal scattering could change even its sign. In r²SCAN its ρλ differs 2.4-fold between directions, so a polycrystal's Hall coefficient can lie far from this mean. In r²SCAN the Hall tensor's terms change sharply with energy, which our row of energies may not resolve, so at 295 K it may be 10% off or more.", "r²SCAN": 0.077, "PBEsol": 0.415, "LAK": -1.16, "HSE06": -0.465, "r²SCAN with spin–orbit coupling": -0.229}, {"member": "YMgAg (P-62m)", "note": "In HSE06 the program warned of a possible lower state, with a gap or unpaired spins, though true metals can get that warning too. None was searched for. In r²SCAN its ρλ differs 2.4-fold between directions, so a polycrystal's Hall coefficient can lie far from this mean.", "r²SCAN": 2.83, "PBEsol": 4.93, "LAK": 2.33, "HSE06": 2.32, "r²SCAN with spin–orbit coupling": 2.84}, {"member": "YMgIn (P-62m)", "note": "The mean Hall coefficient's sign depends on the scattering: r²SCAN's for equal paths is the opposite of that for equal times, and so may be wrong. In r²SCAN its bands' parts of the mean Hall coefficient for equal paths nearly cancel, so unequal scattering could change even its sign. In r²SCAN its ρλ differs 2.8-fold between directions, so a polycrystal's Hall coefficient can lie far from this mean.", "r²SCAN": -15.6, "PBEsol": -22.7, "LAK": -12.9, "HSE06": -11.3, "r²SCAN with spin–orbit coupling": -17.8}, {"member": "YMgTl (P-62m)", "note": "The mean Hall coefficient's sign depends on the scattering: r²SCAN's for equal paths is the opposite of that for equal times, and so may be wrong. In r²SCAN its bands' parts of the mean Hall coefficient for equal paths nearly cancel, so unequal scattering could change even its sign. In r²SCAN its ρλ differs 2.8-fold between directions, so a polycrystal's Hall coefficient can lie far from this mean.", "r²SCAN": -6.51, "PBEsol": -26.4, "LAK": -9.18, "HSE06": -1.16, "r²SCAN with spin–orbit coupling": -58.4}], "agreement": {"margin": 0.05, "all methods": {"on_each_member's_sign": {"agree": 6, "disagree": 1}, "on_each_pair's_order": {"agree": 16, "disagree": 5}}, "PBEsol against r²SCAN": {"on_each_member's_sign": {"agree": 7, "disagree": 0}, "on_each_pair's_order": {"agree": 19, "disagree": 2}, "mean_difference": -6.88, "mean_absolute_difference_as_percent_of_the_mean_size": 73.8, "mean_absolute_difference_in_changes_between_members_as_percent_of_their_mean_size": 77.0}, "LAK against r²SCAN": {"on_each_member's_sign": {"agree": 6, "disagree": 1}, "on_each_pair's_order": {"agree": 20, "disagree": 1}, "mean_difference": 1.11, "mean_absolute_difference_as_percent_of_the_mean_size": 26.4, "mean_absolute_difference_in_changes_between_members_as_percent_of_their_mean_size": 32.2}, "HSE06 against r²SCAN": {"on_each_member's_sign": {"agree": 6, "disagree": 1}, "on_each_pair's_order": {"agree": 20, "disagree": 1}, "mean_difference": 4.21, "mean_absolute_difference_as_percent_of_the_mean_size": 43.2, "mean_absolute_difference_in_changes_between_members_as_percent_of_their_mean_size": 41.5}, "r²SCAN with spin–orbit coupling against r²SCAN": {"on_each_member's_sign": {"agree": 6, "disagree": 1}, "on_each_pair's_order": {"agree": 18, "disagree": 3}, "mean_difference": -7.89, "mean_absolute_difference_as_percent_of_the_mean_size": 73.0, "mean_absolute_difference_in_changes_between_members_as_percent_of_their_mean_size": 103.6}}}, {"quantity": "the mean weak-field Hall coefficient at 295 K, for equal relaxation times, in 1e-10 m³/C", "methods_and_checks": ["Plane-wave PAW DFT, on perfect crystals at zero pressure, some of which may really be disordered, or stable only at another pressure or temperature. The main method is r²SCAN. Every method takes the main one's 0 K lattice. The transport is semiclassical, and the scattering isn't calculated: all states are assumed to have equal times. The mean is a third of the Hall tensor's trace, and is negative for electrons. Our Hall coefficients missed their lab check, which was fixed beforehand for equal paths. In 15 nonmagnetic compounds at room temperature, two of them silicides and none an aluminide, the main method's differed from the measured ones by a median 59%, with one sign wrong, and 5 of 14 elements' signs were wrong too. For equal times the compounds' differed by 57%, with no sign wrong. With the phonons' own scattering they differed by 39%, with no sign wrong, in the 14 that gave a value. Most of the measurements are of films or were read off figures, and three doubtful ones were left out. Other studies of three of our worst misses, which we looked for only afterwards, differ from those used by up to tenfold and lie nearer to ours, so these figures may overstate our errors up to twofold."], "members": [{"member": "YMgAl (P-62m)", "note": "The mean Hall coefficient's sign depends on the scattering: r²SCAN's for equal paths is the opposite of that for equal times, and so may be wrong. In r²SCAN its ρλ differs 2.5-fold between directions, so a polycrystal's Hall coefficient can lie far from this mean.", "r²SCAN": 7.96, "PBEsol": -6.49, "LAK": 21.1, "HSE06": 15.7, "r²SCAN with spin–orbit coupling": 8.02}, {"member": "YMgZn (P-62m)", "note": "In HSE06 the program warned of a possible lower state, with a gap or unpaired spins, though true metals can get that warning too. None was searched for. In r²SCAN its ρλ differs 2.9-fold between directions, so a polycrystal's Hall coefficient can lie far from this mean.", "r²SCAN": 6.79, "PBEsol": 7.98, "LAK": 5.53, "HSE06": 5.72, "r²SCAN with spin–orbit coupling": 6.8}, {"member": "YMgGa (P-62m)", "note": "The mean Hall coefficient's sign depends on the scattering: r²SCAN's for equal paths is the opposite of that for equal times, and so may be wrong. In r²SCAN its bands' parts of the mean Hall coefficient for equal paths nearly cancel, so unequal scattering could change even its sign. In r²SCAN its ρλ differs 3-fold between directions, so a polycrystal's Hall coefficient can lie far from this mean.", "r²SCAN": 54.7, "PBEsol": 33.5, "LAK": 51.6, "HSE06": 46.5, "r²SCAN with spin–orbit coupling": 53.0}, {"member": "YMgPd (P-62m)", "note": "In HSE06 the program warned of a possible lower state, with a gap or unpaired spins, though true metals can get that warning too. None was searched for. The mean Hall coefficient's sign depends on the scattering: r²SCAN's for equal paths is the opposite of that for equal times, and so may be wrong. In r²SCAN its bands' parts of the mean Hall coefficient for equal paths nearly cancel, so unequal scattering could change even its sign. In r²SCAN its ρλ differs 2.4-fold between directions, so a polycrystal's Hall coefficient can lie far from this mean. In r²SCAN the Hall tensor's terms change sharply with energy, which our row of energies may not resolve, so at 295 K it may be 10% off or more.", "r²SCAN": -3.51, "PBEsol": -2.54, "LAK": -4.43, "HSE06": -3.7, "r²SCAN with spin–orbit coupling": -3.85}, {"member": "YMgAg (P-62m)", "note": "In HSE06 the program warned of a possible lower state, with a gap or unpaired spins, though true metals can get that warning too. None was searched for. In r²SCAN its ρλ differs 2.4-fold between directions, so a polycrystal's Hall coefficient can lie far from this mean.", "r²SCAN": 5.05, "PBEsol": 6.5, "LAK": 4.4, "HSE06": 4.23, "r²SCAN with spin–orbit coupling": 5.13}, {"member": "YMgIn (P-62m)", "note": "The mean Hall coefficient's sign depends on the scattering: r²SCAN's for equal paths is the opposite of that for equal times, and so may be wrong. In r²SCAN its bands' parts of the mean Hall coefficient for equal paths nearly cancel, so unequal scattering could change even its sign. In r²SCAN its ρλ differs 2.8-fold between directions, so a polycrystal's Hall coefficient can lie far from this mean.", "r²SCAN": 32.9, "PBEsol": 12.6, "LAK": 33.1, "HSE06": 32.4, "r²SCAN with spin–orbit coupling": 26.9}, {"member": "YMgTl (P-62m)", "note": "The mean Hall coefficient's sign depends on the scattering: r²SCAN's for equal paths is the opposite of that for equal times, and so may be wrong. In r²SCAN its bands' parts of the mean Hall coefficient for equal paths nearly cancel, so unequal scattering could change even its sign. In r²SCAN its ρλ differs 2.8-fold between directions, so a polycrystal's Hall coefficient can lie far from this mean.", "r²SCAN": 75.6, "PBEsol": 51.1, "LAK": 70.5, "HSE06": 68.3, "r²SCAN with spin–orbit coupling": -20.8}], "agreement": {"margin": 0.05, "all methods": {"on_each_member's_sign": {"agree": 5, "disagree": 2}, "on_each_pair's_order": {"agree": 12, "disagree": 9}}, "PBEsol against r²SCAN": {"on_each_member's_sign": {"agree": 6, "disagree": 1}, "on_each_pair's_order": {"agree": 18, "disagree": 3}, "mean_difference": -11.0, "mean_absolute_difference_as_percent_of_the_mean_size": 45.1, "mean_absolute_difference_in_changes_between_members_as_percent_of_their_mean_size": 39.7}, "LAK against r²SCAN": {"on_each_member's_sign": {"agree": 7, "disagree": 0}, "on_each_pair's_order": {"agree": 21, "disagree": 0}, "mean_difference": 0.33, "mean_absolute_difference_as_percent_of_the_mean_size": 13.1, "mean_absolute_difference_in_changes_between_members_as_percent_of_their_mean_size": 17.1}, "HSE06 against r²SCAN": {"on_each_member's_sign": {"agree": 7, "disagree": 0}, "on_each_pair's_order": {"agree": 21, "disagree": 0}, "mean_difference": -1.48, "mean_absolute_difference_as_percent_of_the_mean_size": 13.8, "mean_absolute_difference_in_changes_between_members_as_percent_of_their_mean_size": 17.3}, "r²SCAN with spin–orbit coupling against r²SCAN": {"on_each_member's_sign": {"agree": 6, "disagree": 1}, "on_each_pair's_order": {"agree": 15, "disagree": 6}, "mean_difference": -14.9, "mean_absolute_difference_as_percent_of_the_mean_size": 56.1, "mean_absolute_difference_in_changes_between_members_as_percent_of_their_mean_size": 83.6}}}, {"quantity": "the transverse magnetoresistance at 295 K, in 10 T and for a path of 10 nm, in %", "methods_and_checks": ["Plane-wave PAW DFT, on perfect crystals at zero pressure, some of which may really be disordered, or stable only at another pressure or temperature. The main method is r²SCAN. Every method takes the main one's 0 K lattice. The transport is semiclassical, and the scattering isn't calculated: all states are assumed to have equal paths. It's a mean over three axes at right angles, and has no lab check."], "members": [{"member": "YMgAl (P-62m)", "r²SCAN": 2.2, "PBEsol": 2.4, "LAK": 2.1, "HSE06": 1.7, "r²SCAN with spin–orbit coupling": 2.3}, {"member": "YMgZn (P-62m)", "note": "In HSE06 the program warned of a possible lower state, with a gap or unpaired spins, though true metals can get that warning too. None was searched for.", "r²SCAN": 2.8, "PBEsol": 2.7, "LAK": 2.8, "HSE06": 2.8, "r²SCAN with spin–orbit coupling": 2.7}, {"member": "YMgGa (P-62m)", "r²SCAN": 2.4, "PBEsol": 2.9, "LAK": 2.4, "HSE06": 2.1, "r²SCAN with spin–orbit coupling": 2.4}, {"member": "YMgPd (P-62m)", "note": "In HSE06 the program warned of a possible lower state, with a gap or unpaired spins, though true metals can get that warning too. None was searched for.", "r²SCAN": 3.6, "PBEsol": 3.7, "LAK": 3.5, "HSE06": 3.6, "r²SCAN with spin–orbit coupling": 3.6}, {"member": "YMgAg (P-62m)", "note": "In HSE06 the program warned of a possible lower state, with a gap or unpaired spins, though true metals can get that warning too. None was searched for.", "r²SCAN": 1.9, "PBEsol": 1.6, "LAK": 2.1, "HSE06": 2.0, "r²SCAN with spin–orbit coupling": 1.8}, {"member": "YMgIn (P-62m)", "r²SCAN": 1.8, "PBEsol": 1.9, "LAK": 1.8, "HSE06": 1.7, "r²SCAN with spin–orbit coupling": 1.9}, {"member": "YMgTl (P-62m)", "r²SCAN": 2.2, "PBEsol": 2.4, "LAK": 2.1, "HSE06": 2.0, "r²SCAN with spin–orbit coupling": 2.8}], "agreement": {"margin": 0.01, "all methods": {"on_each_member's_sign": {"agree": 7, "disagree": 0}, "on_each_pair's_order": {"agree": 13, "disagree": 5, "too_close_to_tell": 3}}, "PBEsol against r²SCAN": {"on_each_member's_sign": {"agree": 7, "disagree": 0}, "on_each_pair's_order": {"agree": 18, "disagree": 2, "too_close_to_tell": 1}, "mean_difference": 0.1, "mean_absolute_difference_as_percent_of_the_mean_size": 8.9, "mean_absolute_difference_in_changes_between_members_as_percent_of_their_mean_size": 41.9}, "LAK against r²SCAN": {"on_each_member's_sign": {"agree": 7, "disagree": 0}, "on_each_pair's_order": {"agree": 18, "disagree": 0, "too_close_to_tell": 3}, "mean_difference": -0.0143, "mean_absolute_difference_as_percent_of_the_mean_size": 3.0, "mean_absolute_difference_in_changes_between_members_as_percent_of_their_mean_size": 16.2}, "HSE06 against r²SCAN": {"on_each_member's_sign": {"agree": 7, "disagree": 0}, "on_each_pair's_order": {"agree": 17, "disagree": 1, "too_close_to_tell": 3}, "mean_difference": -0.143, "mean_absolute_difference_as_percent_of_the_mean_size": 7.1, "mean_absolute_difference_in_changes_between_members_as_percent_of_their_mean_size": 35.1}, "r²SCAN with spin–orbit coupling against r²SCAN": {"on_each_member's_sign": {"agree": 7, "disagree": 0}, "on_each_pair's_order": {"agree": 17, "disagree": 3, "too_close_to_tell": 1}, "mean_difference": 0.0857, "mean_absolute_difference_as_percent_of_the_mean_size": 5.9, "mean_absolute_difference_in_changes_between_members_as_percent_of_their_mean_size": 35.1}}}]}